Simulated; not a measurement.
{"series": "CH3C(C)CH2*, on the clean faces of conductors", "what_changes": "the face", "about": "These values are gathered from the members' own records, and the series may have further members that aren't given here. A pair of members is compared in the methods that have both. The methods disagree on it if two put it in opposite orders, each by more than any stated margin, and it's otherwise too close to tell if one is within that margin. Signs are counted likewise. A percentage is null where the mean size is within the margin. Agreement between methods doesn't show that they're right.", "quantities": [{"quantity": "the energy of 4 CH4(g) → CH3C(C)CH2* + 5.5 H2(g), in eV", "methods_and_checks": ["Plane-wave PAW DFT. rev-vdW-DF2 made the structures and vibrations, from starts that learned potentials proposed, and r²SCAN+rVV10, optB88-vdW and RPBE are single points on those structures. optB88-vdW is close kin to rev-vdW-DF2, so their agreement shows little, and RPBE has no dispersion, so it binds large fragments too weakly. A star marks what is adsorbed. Each fragment is alone in its cell on a clean face, where a film that grows is crowded and rough. Energies are electronic, with no zero-point energy unless they say so. Against 9 binding energies of H, O and small molecules on Ru, Rh and Ir, derived from measurements, the mean absolute error was 0.33 eV (29% of the mean size) in rev-vdW-DF2, 0.49 (43%) in r²SCAN+rVV10, 0.33 (29%) in optB88-vdW and 0.29 (25%) in RPBE. In rev-vdW-DF2, all of them were too strong. RPBE's error is mostly that of NH₃ and two alkanes, which it binds too weakly or not at all. In rev-vdW-DF2, 7 differences between them of over 0.2 eV (0.61 on average) were 25% off, and 100% had the right sign. So rev-vdW-DF2 missed our pass mark (0.2 eV and 25%, with differences under 50% off and 85% right in sign). Trends between faces are barely tested. No measured case had a halogen, a precursor or a large ligand, or was on Mo or a compound."], "members": [{"member": "Al₃Ta(110)", "rev-vdW-DF2": 4.06, "r²SCAN+rVV10": 4.63, "optB88-vdW": 3.97, "RPBE": 5.36}, {"member": "Al₃Ti(110)", "rev-vdW-DF2": 3.8, "r²SCAN+rVV10": 4.34, "optB88-vdW": 3.7, "RPBE": 5.14}, {"member": "CoAl(110)", "rev-vdW-DF2": 3.38, "r²SCAN+rVV10": 3.65, "optB88-vdW": 3.48, "RPBE": 4.73}, {"member": "D0₂₃-ZrAl₃(110)", "rev-vdW-DF2": 3.76, "r²SCAN+rVV10": 4.32, "optB88-vdW": 3.67, "RPBE": 5.06}, {"member": "Ir(111)", "rev-vdW-DF2": 2.65, "r²SCAN+rVV10": 2.89, "optB88-vdW": 2.75, "RPBE": 4.11}, {"member": "Mo(110)", "rev-vdW-DF2": 2.28, "r²SCAN+rVV10": 2.6, "optB88-vdW": 2.35, "RPBE": 3.68}, {"member": "Mo₅Si₃(110)", "rev-vdW-DF2": 3.34, "r²SCAN+rVV10": 3.82, "optB88-vdW": 3.36, "RPBE": 4.75}, {"member": "Ni(111)", "rev-vdW-DF2": 3.47, "r²SCAN+rVV10": 3.88, "optB88-vdW": 3.56, "RPBE": 5.02}, {"member": "NiAl(110)", "rev-vdW-DF2": 4.31, "r²SCAN+rVV10": 4.63, "optB88-vdW": 4.35, "RPBE": 5.61}, {"member": "Rh(111)", "rev-vdW-DF2": 2.93, "r²SCAN+rVV10": 3.2, "optB88-vdW": 2.99, "RPBE": 4.39}, {"member": "Ru(0001)", "rev-vdW-DF2": 2.52, "r²SCAN+rVV10": 2.75, "optB88-vdW": 2.66, "RPBE": 4.05}, {"member": "Ru(10-11)", "rev-vdW-DF2": 2.23, "r²SCAN+rVV10": 2.45, "optB88-vdW": 2.41, "RPBE": 3.8}, {"member": "Ru(10-15)", "rev-vdW-DF2": 2.12, "r²SCAN+rVV10": 2.34, "optB88-vdW": 2.27, "RPBE": 3.76}, {"member": "RuAl(100)", "rev-vdW-DF2": 4.03, "r²SCAN+rVV10": 4.64, "optB88-vdW": 3.95, "RPBE": 5.11}, {"member": "RuAl(110)", "rev-vdW-DF2": 3.04, "r²SCAN+rVV10": 3.35, "optB88-vdW": 3.13, "RPBE": 4.32}, {"member": "TaSi₂(10-12)", "note": "It moves an atom of the slab by 0.88 Å, so it doesn't simply lie on the face as that was cut.", "rev-vdW-DF2": 3.0, "r²SCAN+rVV10": 3.4, "optB88-vdW": 3.0, "RPBE": 4.49}, {"member": "W(110)", "rev-vdW-DF2": 2.08, "r²SCAN+rVV10": 2.27, "optB88-vdW": 2.19, "RPBE": 3.46}, {"member": "β-Mo₂N(001)", "rev-vdW-DF2": 2.64, "r²SCAN+rVV10": 3.05, "optB88-vdW": 2.69, "RPBE": 4.21}, {"member": "γ-TiAl(110)", "rev-vdW-DF2": 3.54, "r²SCAN+rVV10": 4.02, "optB88-vdW": 3.48, "RPBE": 4.76}], "agreement": {"margin": 0.05, "all methods but RPBE": {"on_each_member's_sign": {"agree": 19, "disagree": 0}, "on_each_pair's_order": {"agree": 158, "disagree": 4, "too_close_to_tell": 9}}, "all methods": {"on_each_member's_sign": {"agree": 19, "disagree": 0}, "on_each_pair's_order": {"agree": 151, "disagree": 7, "too_close_to_tell": 13}}, "r²SCAN+rVV10 against rev-vdW-DF2": {"on_each_member's_sign": {"agree": 19, "disagree": 0}, "on_each_pair's_order": {"agree": 162, "disagree": 0, "too_close_to_tell": 9}, "mean_difference": 0.371, "mean_absolute_difference_as_percent_of_the_mean_size": 11.9, "mean_absolute_difference_in_changes_between_members_as_percent_of_their_mean_size": 19.1}, "optB88-vdW against rev-vdW-DF2": {"on_each_member's_sign": {"agree": 19, "disagree": 0}, "on_each_pair's_order": {"agree": 160, "disagree": 1, "too_close_to_tell": 10}, "mean_difference": 0.0411, "mean_absolute_difference_as_percent_of_the_mean_size": 2.7, "mean_absolute_difference_in_changes_between_members_as_percent_of_their_mean_size": 12.3}, "RPBE against rev-vdW-DF2": {"on_each_member's_sign": {"agree": 19, "disagree": 0}, "on_each_pair's_order": {"agree": 155, "disagree": 3, "too_close_to_tell": 13}, "mean_difference": 1.4, "mean_absolute_difference_as_percent_of_the_mean_size": 45.0, "mean_absolute_difference_in_changes_between_members_as_percent_of_their_mean_size": 19.6}}}]}